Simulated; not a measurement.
{"formula": "Na3Y3PdO8", "space_group": "R-3m", "property": "effective masses", "method": {"name": "r²SCAN without spin–orbit coupling or phonons, as the bare bands' conductivity masses, averaged over each edge's carriers at 300 K", "program": "The DFT code and BoltzTraP2 26.3.1"}, "notes": ["A carrier's mass is the harmonic mean over directions.", "The distance to the next band is the least at one k-point, among the states within 0.1 eV of the edge.", "Coordinates of k are in the reciprocal axes of the conventional cell.", "The remaining notes are on the crystal's structure and ground state.", "In our tests on compounds of Rh, Ir, Pd, Pt or Au with oxygen or a halogen, the gap in r²SCAN was typically 30 to 50% narrower than HSE06's, which may itself be too wide."], "caution": "Some of these results are doubtful; see the notes after them.", "values": {"electron_mass_mₑ": 1.1, "electron_masses_by_direction_mₑ": {"in the ab plane": 1.0, "along c": 1.5}, "electron_density_of_states_mass_mₑ": 2.3, "effective_density_of_conduction_states_at_300_K_per_cm3": 8.6e+19, "conduction_bottom_at": "zone-boundary point k = (0, 0.5, 1)", "distance_to_the_next_conduction_band_eV": 0.6, "hole_mass_mₑ": 3.1, "hole_masses_by_direction_mₑ": {"in the ab plane": 2.3, "along c": 12}, "hole_density_of_states_mass_mₑ": 8.2, "effective_density_of_valence_states_at_300_K_per_cm3": 5.9e+20, "valence_top_at": "zone-boundary point k = (0, 0.5, 1)", "distance_to_the_next_valence_band_eV": 0.01}, "structure": {"cell": {"a": 6.651, "c": 16.343}, "sites": [["Na", "9d", 0.5, 0, 0.5], ["Y", "9e", 0.5, 0, 0], ["Pd", "3a", 0, 0, 0], ["O", "6c", 0, 0, 0.2631], ["O", "18h", 0.152, 0.848, 0.0676]], "relaxed_in": "r²SCAN", "starting_structure": "a calculated one from the Alexandria database"}, "ground_state": {"method": "r²SCAN", "program": "dft", "energy_above_hull_meV_per_atom": 68, "magnetic_order": "none"}, "notes_on_the_results": {"notes": ["The gap of these bands, 1.87 eV, is well under HSE06's with spin–orbit coupling, 3.20, so their edges may be other states than the real ones, or have other shapes."], "on_the_method": {"known_error": "We have no test on bands as narrow as its holes', whose masses depend strongly on the functional, and whose real carriers often hop as small polarons."}}, "run_times": {"this_property": ["r²SCAN single point with band energies (15 atoms, 50 k-points, bands at 40 k-points): 19 s on 4 vCPUs (Intel Xeon).", "r²SCAN single point with band energies, 4 runs (15 atoms, 50 k-points): from 6 s (bands at 215 k-points) to 20 s (bands at 320 k-points) on 16 vCPUs, summing to 48 s.", "BoltzTraP2, band interpolation and Boltzmann transport (15 atoms, 5 bands, 494 irreducible k-points): 6 s on 4 vCPUs (Intel Xeon).", "Together these used 14 vCPU-minutes."]}}